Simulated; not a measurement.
{"film": "amorphous In–Ga–Zn oxide (In:Ga:Zn = 3:1:1)", "defect": "none", "method": "Plane-wave PAW DFT in VASP 6.6.1, with the potentials In_d, Ga_d_GW, Zn, O and H, at 450 eV, in a periodic amorphous cell of about 72 metal atoms, made self-consistent at the one k-point (¼, ¼, ¼). Each run begins with a rough one in PBEsol, which in a charged cell gives a BRMIX warning, as it starts from neutral atoms. Every run is a single point at a structure that r²SCAN relaxed in our DFT code, in a cell that a learned potential had quenched. r²SCAN and LAK are meta-GGAs, and HSE06 is a screened hybrid. A shift is a core electron's binding energy, as XPS sees it, less its element's mean in the perfect cell. An initial-state shift has no hole, and is that of the depth of r²SCAN's 1s level, for the metals too. A shift with the hole comes from the cost in total energy of taking an electron from one atom's O 1s, In 3d, Ga 2p or Zn 2p shell and out of the cell, while the valence electrons relax, without spin, and the atoms and the other core electrons are held. That cost less the 1s level's depth is set against its mean over eight O, or two atoms of that metal, drawn at random from the perfect cell, and the difference is added to the initial-state shift. So a cell's drawn atoms of one element have the same mean shift in every method, and the methods' agreement on the metals is partly by construction. The crystals were relaxed in r²SCAN in VASP, and then run likewise. In, Ga and Zn count as bonded to O within 2.65, 2.35 and 2.5 Å, and to H within 2.45, 2.2 and 2.25, and H to O within 1.3.", "film's_making": "The film is modelled by 8 cubic, periodic and stoichiometric cells of 168 atoms, with no surface and no hydrogen of their own. A learned potential cooled each from a melt, at 10 K/ps from 1,900 to 700 K, at no pressure. r²SCAN relaxed the cells to zero pressure, though a cube keeps a shear stress of about 1 GPa, and aged them: it put a vacancy (neutral, and +2) or a proton at each O, or a hydride beside each metal atom, relaxed, undid that and relaxed again, and kept any form that was over 0.04 eV lower with no O–O or metal–metal bond. A wider search can still find lower ones. A sputtered or ALD film isn't made so, and its structure may differ.", "known_errors": "An initial-state shift can have the wrong sign beside a defect: in our first 450 or so defects, r²SCAN's hole added 0.4 to 1.0 eV at a hydroxyl, and took 0.3 to 1.0 eV from a metal with trapped electrons, 0.2 ± 0.1 from a hydride's metal and 0.1 ± 0.2 from an O beside a vacancy. Beside a charged defect that was alone, with no free carriers, the shifts would be roughly 0.2 eV higher for each positive charge and lower for each negative one, which can be 100% of them, and that isn't added. The few drawn atoms leave the zero of the shifts with a hole unsure by about 0.04 eV, or 8% of a shift of 0.5 eV. In five defects' cells, a cutoff of 600 eV or four k-points moved r²SCAN's shifts by at most 0.01 eV, or 2% of their mean size. Between gases, such shifts were within about 5% of those of PySCF with all electrons, though each metal had only two or three gases. No larger cell was tried, and no second code has repeated a film.", "lab_check": "Against hydroxyls' measured O 1s shifts in eight crystalline hydroxides and oxyhydroxides, r²SCAN's were 14% (0.16 eV) off on average, mostly too small, which passes our bar of 25%. LAK's and HSE06's were 12% off. In amorphous InGaZnO₄, ZnGa₂O₄ and ZnAl₂O₄, seven separations of O 1s from a metal's line, less the same in that metal's own oxide, were 92% (0.23 eV) off in r²SCAN, which misses that bar, though the sources themselves scatter by 0.1 to 0.3 eV. The shifts of metal–metal bonds in GaSe and InSe had the right sign and were 33% too small, but are too few for a test. No shift at a vacancy or a hydride was checked.", "summary_of": "XPS shifts", "density_g/cm³": 6.27, "cells": 8, "the Ga 2p shift of an atom drawn at random, with the hole, in eV": {"values": 16, "mean": {"r²SCAN": -0.03, "LAK": -0.03, "HSE06": -0.03}, "standard_deviation": {"r²SCAN": 0.23, "LAK": 0.25, "HSE06": 0.24}, "least": {"r²SCAN": -0.36, "LAK": -0.38, "HSE06": -0.36}, "most": {"r²SCAN": 0.49, "LAK": 0.53, "HSE06": 0.51}, "mean_by_the_atom's_neighbours,_or_for_a_hydroxyl's_H_by_its_O's": {"4 O (10 values)": {"r²SCAN": 0.01, "LAK": 0.0, "HSE06": 0.01}, "5 O (6 values)": {"r²SCAN": -0.08, "LAK": -0.07, "HSE06": -0.09}}}, "the In 3d shift of an atom drawn at random, with the hole, in eV": {"values": 16, "mean": {"r²SCAN": 0.02, "LAK": 0.02, "HSE06": 0.02}, "standard_deviation": {"r²SCAN": 0.25, "LAK": 0.26, "HSE06": 0.26}, "least": {"r²SCAN": -0.37, "LAK": -0.38, "HSE06": -0.37}, "most": {"r²SCAN": 0.43, "LAK": 0.45, "HSE06": 0.46}, "mean_by_the_atom's_neighbours,_or_for_a_hydroxyl's_H_by_its_O's": {"5 O (9 values)": {"r²SCAN": 0.14, "LAK": 0.14, "HSE06": 0.15}, "6 O (7 values)": {"r²SCAN": -0.12, "LAK": -0.12, "HSE06": -0.13}}}, "the O 1s shift of an atom drawn at random, with the hole, in eV": {"values": 64, "mean": {"r²SCAN": -0.01, "LAK": -0.01, "HSE06": -0.01}, "standard_deviation": {"r²SCAN": 0.39, "LAK": 0.39, "HSE06": 0.4}, "least": {"r²SCAN": -0.74, "LAK": -0.73, "HSE06": -0.76}, "most": {"r²SCAN": 0.94, "LAK": 0.95, "HSE06": 0.98}, "mean_by_the_atom's_neighbours,_or_for_a_hydroxyl's_H_by_its_O's": {"In2Ga (15 values)": {"r²SCAN": 0.0, "LAK": 0.01, "HSE06": 0.0}, "In2GaZn (7 values)": {"r²SCAN": 0.2, "LAK": 0.19, "HSE06": 0.2}, "In2Zn2 (5 values)": {"r²SCAN": -0.35, "LAK": -0.37, "HSE06": -0.38}, "In3 (9 values)": {"r²SCAN": -0.37, "LAK": -0.37, "HSE06": -0.37}, "In3Ga (9 values)": {"r²SCAN": 0.3, "LAK": 0.3, "HSE06": 0.31}, "In3Zn (5 values)": {"r²SCAN": -0.08, "LAK": -0.09, "HSE06": -0.08}, "In4 (6 values)": {"r²SCAN": 0.01, "LAK": 0.01, "HSE06": 0.03}}}, "the Zn 2p shift of an atom drawn at random, with the hole, in eV": {"values": 16, "mean": {"r²SCAN": 0.11, "LAK": 0.11, "HSE06": 0.11}, "standard_deviation": {"r²SCAN": 0.32, "LAK": 0.32, "HSE06": 0.33}, "least": {"r²SCAN": -0.31, "LAK": -0.31, "HSE06": -0.33}, "most": {"r²SCAN": 0.85, "LAK": 0.83, "HSE06": 0.88}, "mean_by_the_atom's_neighbours,_or_for_a_hydroxyl's_H_by_its_O's": {"4 O (9 values)": {"r²SCAN": 0.02, "LAK": 0.01, "HSE06": 0.02}, "5 O (5 values)": {"r²SCAN": -0.01, "LAK": 0.01, "HSE06": -0.02}}}, "the binding energy of O 1s less Ga 2p's, less the same in crystalline β-Ga₂O₃, in eV": {"values": 8, "mean": {"r²SCAN": -0.41, "LAK": -0.39, "HSE06": -0.4}, "standard_deviation": {"r²SCAN": 0.04, "LAK": 0.04, "HSE06": 0.04}, "least": {"r²SCAN": -0.46, "LAK": -0.43, "HSE06": -0.46}, "most": {"r²SCAN": -0.34, "LAK": -0.34, "HSE06": -0.32}}, "the binding energy of O 1s less In 3d's, less the same in crystalline In₂O₃, in eV": {"values": 8, "mean": {"r²SCAN": 0.0, "LAK": 0.0, "HSE06": -0.02}, "standard_deviation": {"r²SCAN": 0.04, "LAK": 0.04, "HSE06": 0.05}, "least": {"r²SCAN": -0.08, "LAK": -0.07, "HSE06": -0.11}, "most": {"r²SCAN": 0.05, "LAK": 0.05, "HSE06": 0.03}}, "the binding energy of O 1s less Zn 2p's, less the same in crystalline ZnO, in eV": {"values": 8, "mean": {"r²SCAN": -0.44, "LAK": -0.42, "HSE06": -0.4}, "standard_deviation": {"r²SCAN": 0.08, "LAK": 0.08, "HSE06": 0.07}, "least": {"r²SCAN": -0.53, "LAK": -0.56, "HSE06": -0.48}, "most": {"r²SCAN": -0.33, "LAK": -0.33, "HSE06": -0.3}}}